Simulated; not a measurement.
{"subject": "A step of wet etching: the Si–Cl bond of Si(SiH₃)₃–Cl, attacked in water by OH⁻, with 3 further water molecules", "context": "The cluster is a free molecule that stands for one site of silicon after a halogen's etch, with no lattice to hold it. The etchant is met in TMAH, KOH and ammonia baths. Clusters and etchants are crossed systematically, so this needn't be a workable etch, and one step's rate isn't a film's etch rate.", "cluster_smiles": "[SiH3][Si:1]([SiH3])([SiH3])[Cl:2]", "etchant_smiles": "[OH-:3]", "numbered_atoms": "1 is the centre, 2 leaves it, and 3 or an atom like it attacks. Protons on N, O, S and halogens are free to move, so the names are of the starting forms.", "total_charge": -1, "method": {"search": "A learned potential (OrbMol-v2), with a correction for the solvent that we fitted to DFT, searched at random for the complexes, intermediates and saddles, with protons passing directly or by way of the other molecules. It kept only paths on which the named etchant breaks the named bond, though a water may bind the centre too, and which leave the cluster's other bonds whole. So an attack by another of the molecules, on another bond or on a capping group may be faster. Most of that search ran on a quicker network that we taught to copy the potential, which then refined the lowest. All structures are closed shells, so no path by way of radicals, or of the solid's own electrons and holes, was searched.", "structures_and_vibrations": "B3LYP-D4 in PySCF, in a C-PCM continuum of water with SMD's radii (but at least 2 Å for metals), then converged the lowest candidates, followed each saddle downhill to both its ends by relaxations in short steps, and gave the vibrations, by differences of its forces. Its basis is def2-SVP on H to F, and def2-TZVP on heavier atoms without the main groups' f functions, with diffuse functions on N, chalcogens and halogens. Every structure, vibration and energy here is from DFT or beyond. ", "energies": "Final energies are single points by PySCF, in the def2-TZVPD basis with density fitting, in SMD's continuum of water at 25 °C, with SMD18's radii for Br and I and at least 2 Å for each metal. Elements past Kr have def2's scalar-relativistic core potentials, and there is no other relativity, no spin–orbit coupling and no counterpoise correction. The second continuum is C-PCM, with 1.2 times the van der Waals radii (1.32 Å for H, and at least 2.4 Å for metals) and no surface tensions. The values in a vacuum are on the same structures. There most ions with two or more negative charges don't bind their last electrons, which only the basis holds in. CCSD(T) is a composite estimate of its basis limit in a vacuum, with ωB97M-V's solvation energy added: Hartree–Fock in quadruple zeta, MP2's correlation extrapolated from triple and quadruple zeta (both by PySCF), and Psi4's DLPNO-CCSD(T) less its local MP2 in triple zeta, with its normal cut-offs, but for a tight one on pairs and looser ones on triples. The bases are jun-cc-pV(n+d)Z for H, B to F and Al to Cl, cc-pwCVnZ for the d block, and aug-cc-pwCVnZ less its highest diffuse shell for the heavier p block, with core potentials from Cu on. The d block's outer cores and the heavier p block's d shells are correlated, and other cores are frozen. On 14 small reactions of ours, the local approximation was 0.014 eV (0.6% of their mean size) from canonical CCSD(T) on average, and at most 0.04 eV (3%), and bound every complex a little too weakly.", "charges_and_bond_orders": "Charges, Wiberg's bond orders (both in intrinsic atomic orbitals) and frontier levels are ωB97M-V's in SMD. Atoms are numbered by their lines in that point's own structure, and angles are in degrees.", "free_energies": "A free energy adds to each method's energy the zero-point and thermal terms of a rigid rotor and harmonic oscillator, with Grimme's free-rotor entropy for soft modes, at 1 mol/L. Each state is the lowest arrangement that was found for it, with no symmetry number or entropy of conformers, so values are for one bond. Changes of conformer and of hydrogen bonds, the moves of protons away from an intermediate's centre or within the reactants' and products' complexes, and a metal's uptake of water are all taken to be fast.", "barriers_and_rates": "The barrier is the largest rise in free energy along the path, from the separate reactants, their complex, or any intermediate that is reached before that rise's top. B3LYP-D4, with estimated thermal terms, judges which minima off the path are so reached. But where such a minimum seemed deep enough to raise the barrier, and its way in lay within about 30 kJ/mol of that top, ωB97M-V at 25 °C settles it for all methods. Every method's barrier is along the path that is lowest by ωB97M-V, which needn't be its own lowest. Rates are Eyring's, with no tunnelling or recrossing. The continuum is that of pure water at 25 °C at every temperature, which is a rough stand-in for a hot or concentrated bath, and its own entropy is counted in the energy. Bringing molecules together costs a gas's entropy here, so a barrier from the separate reactants probably grows too fast with temperature, by roughly 15 kJ/mol in 100 K, and these rates give no reliable activation energy."}, "known_errors": "These calculations missed their check against measurements, in every method. On 31 measured rates of molecules in water, ωB97M-V's barriers are 13 kJ/mol (17%) off on average, which is over a hundredfold in rate. It orders 49 of 53 clearly different pairs of molecules' rates rightly, but its differences are about as far off as the measured ones are large. Against 19 etch rates of Si, Ge and their compounds, each taken as one site's barrier, it's 27 kJ/mol (30%) off, and orders only 16 of 21 clear pairs rightly, so it doesn't predict selectivities. Its 22 activation energies are 30 kJ/mol (51%) too low on average. No molecule tested an oxidation, fluoride's attack on Si, or any bond of Si or Ge but Si–O, and nothing tested HfO₂, ZrO₂, a low-k film or any III–V compound but AlN. Water's own path also runs in such a bath, so a barrier above water's doesn't mean that this etchant slows the step. In our own tests, three new searches in place of the one, with an earlier and less thorough way of following them up, moved 102 barriers by 4 kJ/mol (6%) on average, 13 of them by over 10, and by at most 26. Converging and vibrating the structures again in a triple-zeta basis on every atom moved 21 smaller cases' barriers by 1.2 kJ/mol (1.4%) on average, and by at most 4. The forces leave out the grid's response. Adding it, on a finer grid, moved 34 structures' free energies by 0.3 kJ/mol on average (0.4% of a typical barrier), and by at most 3.", "separate_reactants": {"about": "The zero of every level is the cluster alone at 1 mol/L, and the etchant together with its waters at 1 mol/L, each in the continuum.", "cluster": {"centre": "Si2", "centre's_charge": 0.22, "centre's_neighbours": [{"atoms": "Si2–Cl5", "group": "Cl, which leaves", "length_ang": 2.128, "bond_order": 0.82, "charge": -0.38, "hydrogen_bonds_accepted": 0}, {"atoms": "Si2–Si1", "group": "SiH₃", "length_ang": 2.348, "bond_order": 0.97, "charge": 0.42, "angle_from_the_leaving_atom": 107}, {"atoms": "Si2–Si3", "group": "SiH₃", "length_ang": 2.348, "bond_order": 0.97, "charge": 0.41, "angle_from_the_leaving_atom": 106}, {"atoms": "Si2–Si4", "group": "SiH₃", "length_ang": 2.348, "bond_order": 0.97, "charge": 0.42, "angle_from_the_leaving_atom": 107}], "highest_filled_eV": -9.617, "lowest_empty_eV": 0.582}, "etchant_with_its_waters": {"molecules": "OH⁻ + 3 H₂O", "highest_filled_eV": -9.85}}, "mechanism": "direct: no adduct of the new group was found to lie on the path", "lowest_path_found": [{"point": "saddle 1", "what": "Between the two ends of its descents, Si2–O8 forms, Si2–Cl5 breaks, H19 moves from O9 to O6 and H22 moves from O8 to O9.", "unstable_mode_per_cm": "762i", "that_mode_mostly_changes": ["O6–H19", "O9–H19"], "free_energy_at_25_C_kJ_per_mol": {"ωB97M-V": 34.1, "PBE0-D3(BJ)": 38.6, "r²SCAN-D4": 31.8, "LC-ωPBE-D3(BJ)": 39.1, "CCSD(T)": 44.1, "ωB97M-V in C-PCM": 34.3}, "energy_without_thermal_terms_by_ωB97M-V_kJ_per_mol": -24.9, "centre": "Si2", "centre's_charge": 0.24, "centre's_neighbours": [{"atoms": "Si2–Cl5", "group": "Cl, which leaves", "length_ang": 2.184, "bond_order": 0.72, "charge": -0.44, "hydrogen_bonds_accepted": 0}, {"atoms": "Si2–Si1", "group": "SiH₃", "length_ang": 2.343, "bond_order": 0.97, "charge": 0.43, "angle_from_the_leaving_atom": 104}, {"atoms": "Si2–Si3", "group": "SiH₃", "length_ang": 2.344, "bond_order": 0.97, "charge": 0.43, "angle_from_the_leaving_atom": 103}, {"atoms": "Si2–Si4", "group": "SiH₃", "length_ang": 2.344, "bond_order": 0.98, "charge": 0.42, "angle_from_the_leaving_atom": 99}, {"atoms": "Si2–O8", "group": "OH₂", "length_ang": 2.647, "bond_order": 0.09, "charge": -0.76, "hydrogen_bonds_accepted": 1, "angle_from_the_leaving_atom": 177}], "other_changing_bonds": [{"atoms": "O6–H19", "length_ang": 1.266, "bond_order": 0.39}, {"atoms": "O9–H19", "length_ang": 1.169, "bond_order": 0.48}]}, {"point": "the products' complex", "molecules": "Si₄H₁₀O + Cl⁻ + 3 H₂O", "free_energy_at_25_C_kJ_per_mol": {"ωB97M-V": -71.2, "PBE0-D3(BJ)": -66.3, "r²SCAN-D4": -71.2, "LC-ωPBE-D3(BJ)": -62.7, "CCSD(T)": -70.9, "ωB97M-V in C-PCM": -82.6}, "energy_without_thermal_terms_by_ωB97M-V_kJ_per_mol": -141.1, "centre": "Si2", "centre's_charge": 0.5, "centre's_neighbours": [{"atoms": "Si2–Cl5", "group": "Cl, which leaves", "length_ang": 5.803, "bond_order": 0, "charge": -0.79, "hydrogen_bonds_accepted": 3}, {"atoms": "Si2–Si1", "group": "SiH₃", "length_ang": 2.354, "bond_order": 0.95, "charge": 0.36}, {"atoms": "Si2–Si3", "group": "SiH₃", "length_ang": 2.347, "bond_order": 0.97, "charge": 0.39}, {"atoms": "Si2–Si4", "group": "SiH₃", "length_ang": 2.354, "bond_order": 0.95, "charge": 0.36}, {"atoms": "Si2–O6", "group": "OH", "length_ang": 1.673, "bond_order": 0.74, "charge": -0.87, "hydrogen_bonds_accepted": 2}]}], "barrier": {"at_25_C_kJ_per_mol": {"ωB97M-V": 34.1, "PBE0-D3(BJ)": 38.6, "r²SCAN-D4": 31.8, "LC-ωPBE-D3(BJ)": 39.1, "CCSD(T)": 44.1, "ωB97M-V in C-PCM": 34.3}, "range_over_the_methods_kJ_per_mol": 12.3, "that_range_as_percent_of_ωB97M-V's_barrier": 36, "by_ωB97M-V_it_runs": "from the separate reactants to saddle 1", "its_parts_by_ωB97M-V_kJ_per_mol": {"energy_in_a_vacuum": -67.1, "the_continuum": 42.2, "zero_point_energy": 2.8, "thermal_enthalpy": -2.3, "minus_T_times_entropy": 58.4}, "the_same_rise_by_the_structures'_B3LYP-D4_kJ_per_mol": 40.4}, "rates": [{"celsius": 25, "barrier_by_ωB97M-V_kJ_per_mol": 34.1, "log10_of_the_rate_per_second_with_1_mol_per_L_of_etchant": {"ωB97M-V": 6.8, "PBE0-D3(BJ)": 6.0, "r²SCAN-D4": 7.2, "LC-ωPBE-D3(BJ)": 5.9, "CCSD(T)": 5.1, "ωB97M-V in C-PCM": 6.8}, "log10_of_the_dilute_rate_constant_from_the_separate_reactants_by_ωB97M-V_L_per_mol_s": 6.8}, {"celsius": 80, "barrier_by_ωB97M-V_kJ_per_mol": 44.7, "log10_of_the_rate_per_second_with_1_mol_per_L_of_etchant": {"ωB97M-V": 6.3, "PBE0-D3(BJ)": 5.6, "r²SCAN-D4": 6.6, "LC-ωPBE-D3(BJ)": 5.5, "CCSD(T)": 4.8, "ωB97M-V in C-PCM": 6.2}}], "no_reactants'_complex": "By ωB97M-V at 25 °C, the lowest that was found lies above both the separate reactants and a saddle or held point that leads on from it, so it's left out, and the path starts from the separate reactants.", "net_reaction": {"about": "That bond's reaction with the neutral reagent, between separate molecules in the continuum with no explicit water, each at 1 mol/L but for water, which is pure. Against eight measured equilibria, ωB97M-V's net reactions are 28 kJ/mol (109%) too favourable for the four in which HF replaces a borate's OH, and 6 (47%) off on average for the rest.", "smiles": "O + [SiH3][Si]([SiH3])([SiH3])Cl >> Cl + O[Si]([SiH3])([SiH3])[SiH3]", "free_energy_at_25_C_kJ_per_mol": {"ωB97M-V": 22.1, "PBE0-D3(BJ)": 27.0, "r²SCAN-D4": 20.6, "LC-ωPBE-D3(BJ)": 23.1, "CCSD(T)": 24.1, "ωB97M-V in C-PCM": 15.8}, "energy_without_thermal_terms_by_ωB97M-V_kJ_per_mol": 36.6}, "starts_in_the_search": 9902, "series": ["Si–Cl, with H or SiH₃ on the centre, in which what changes is the number of SiH₃ groups on the centre", "Si(SiH₃)₃–Cl with each etchant"], "structures_ang": {"the separate cluster": ["Si 0.657 1.879 1.065", "Si -0.379 0.236 -0.254", "Si 1.070 -0.647 -1.876", "Si -1.388 -1.443 1.040", "Cl -1.948 1.209 -1.313", "H -0.328 2.460 2.014", "H 1.196 2.957 0.197", "H 1.770 1.257 1.828", "H 1.616 0.451 -2.715", "H 2.188 -1.349 -1.195", "H 0.336 -1.608 -2.739", "H -2.103 -2.399 0.157", "H -0.334 -2.166 1.799", "H -2.352 -0.836 1.992"], "saddle 1": ["Si 2.745 1.048 0.352", "Si 1.652 -0.529 -0.993", "Si 0.566 0.311 -2.893", "Si 0.507 -2.227 0.149", "Cl 3.276 -1.729 -1.823", "O -3.203 -0.181 2.117", "O -2.904 -0.097 -0.551", "O -0.295 1.013 -0.078", "O -0.977 0.755 2.417", "H 2.276 0.946 1.758", "H 4.215 0.818 0.336", "H 2.484 2.424 -0.142", "H 0.500 1.795 -2.849", "H 1.298 -0.087 -4.126", "H -0.816 -0.227 -2.980", "H 0.043 -3.232 -0.844", "H 1.466 -2.898 1.068", "H -0.657 -1.755 0.933", "H -2.051 0.305 2.313", "H -3.193 -1.080 2.475", "H -2.004 0.286 -0.580", "H -0.527 0.960 0.913", "H -1.069 1.599 2.881", "H -3.074 -0.179 0.433", "H -0.259 1.958 -0.286"], "the products' complex": ["Si -2.008 -2.007 -0.819", "Si -1.130 0.147 -0.463", "Si -1.021 1.316 -2.495", "Si -2.504 1.305 1.059", "Cl 4.192 -0.392 1.784", "O 0.442 0.056 0.104", "O 2.755 -1.184 -0.982", "O 1.194 -1.020 2.398", "O 2.409 2.025 0.633", "H -3.401 -1.908 -1.333", "H -2.028 -2.785 0.449", "H -1.190 -2.757 -1.811", "H -0.155 0.600 -3.470", "H -2.387 1.434 -3.070", "H -0.471 2.683 -2.290", "H -3.888 1.386 0.520", "H -2.549 0.605 2.371", "H -2.002 2.687 1.285", "H 0.630 -0.386 0.984", "H 1.894 -0.771 -0.763", "H 3.293 -1.000 -0.182", "H 1.071 -1.982 2.426", "H 2.169 -0.890 2.287", "H 1.647 1.468 0.371", "H 3.036 1.371 1.009"]}, "run_times": ["search by a learned potential (OrbMol-v2) plus a model of solvation (25 atoms): 890 s on 32 vCPUs (AMD EPYC).", "convergence of saddles, with the descents to their ends, by B3LYP-D4 in C-PCM water, in PySCF (25 atoms): 721 s on 8 vCPUs (AMD EPYC).", "relaxation of the lowest candidates by B3LYP-D4 in C-PCM water, in PySCF, 2 runs (25 atoms): 397 to 772 s each on 8 vCPUs (AMD EPYC).", "vibrations by B3LYP-D4 in C-PCM water, in PySCF, 5 runs (14 to 25 atoms): 125 to 777 s each on 16 vCPUs (AMD EPYC).", "search by a learned potential (OrbMol-v2) plus a model of solvation, 3 runs (11 to 15 atoms): 21 to 298 s each on 16 vCPUs (AMD EPYC).", "relaxation of the lowest candidates by B3LYP-D4 in C-PCM water, in PySCF, 5 runs (2 to 15 atoms): 16 to 108 s each on 4 vCPUs (AMD EPYC).", "vibrations by B3LYP-D4 in C-PCM water, in PySCF, 3 runs (2 to 11 atoms): 7 to 101 s each on 4 vCPUs (AMD EPYC).", "search by a learned potential (OrbMol-v2) plus a model of solvation, 2 runs (2 to 3 atoms): 9 to 10 s each on 4 vCPUs (AMD EPYC).", "def2-TZVPD single points in PySCF, in four functionals in SMD water, and in ωB97M-V also in C-PCM and a vacuum, 8 runs (2 to 25 atoms): 9 to 693 s each on 4 vCPUs (AMD EPYC)."]}